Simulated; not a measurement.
{"formula": "Pd2Cu2Sb", "space_group": "R-3m", "property": "plasma frequency and Fermi velocity", "method": {"name": "r²SCAN", "program": "The DFT code and BoltzTraP2 26.3.1", "known_error": "In our tests on 28 metals, its plasma frequencies missed the measured ones by 13% in the median and were mostly too high, most of all in the magnets Fe and FeSn, at 1.7 and 2.6 times the measured."}, "notes": ["BoltzTraP2 interpolated the bands from 280 irreducible k-points. The sums over the Fermi surface are at 300 K, without spin–orbit coupling. The plasma frequency is Drude's, unscreened. All electrons are taken to have one mean free path λ, which isn't calculated. Correlations that make electrons heavier are left out."], "values": {"plasma_frequency_eV": 6.77, "rms_fermi_velocity_1e5_m_per_s": 8.74, "resistivity_times_mean_free_path_1e-16_ohm_m2": 9.65, "lowest_plasma_frequency_eV": 5.7, "highest_plasma_frequency_eV": 7.25, "resistivity_times_mean_free_path_along_best_axis_1e-16_ohm_m2": 8.58, "resistivity_times_mean_free_path_along_worst_axis_1e-16_ohm_m2": 12.9}, "structure": {"cell": {"a": 4.327, "c": 13.865}, "sites": [["Pd", "6c", 0, 0, 0.3999], ["Cu", "6c", 0, 0, 0.19], ["Sb", "3a", 0, 0, 0]], "relaxed_in": "r²SCAN", "starting_structure": "a calculated one from the Alexandria database"}, "ground_state": {"method": "r²SCAN", "program": "dft", "energy_above_hull_meV_per_atom": 88, "magnetic_order": "none"}, "notes_on_the_results": {"notes": ["The plasma frequency is 7.25 eV in the ab plane and 5.70 along c, with a root mean square of 6.77. On their own k-mesh, these sums have 0.34 states per eV and atom at the Fermi level.", "The resistivity times λ is 8.58 × 10⁻¹⁶ Ω m² in the ab plane and 12.9 along c, with a harmonic mean of 9.65."]}, "run_times": {"this_property": ["r²SCAN single point with band energies, 3 runs (5 atoms, 675 k-points): from 11 s (bands at 146 k-points) to 17 s (bands at 320 k-points) on 4 vCPUs (AMD EPYC), summing to 43 s.", "BoltzTraP2, band interpolation and Boltzmann transport, 2 runs (5 atoms, 3 bands): 8 s (146 irreducible k-points) and 8 s (280 irreducible k-points) on 4 vCPUs (AMD EPYC).", "Together these used 3.9 vCPU-minutes."]}}